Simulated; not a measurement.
{"formula": "Li3NpO4", "space_group": "I4/mmm", "property": "magnetic ordering temperature, exchange couplings and magnons", "method": {"name": "r²SCAN+U (U = 1 eV on Np) fit to collinear orders' energies, with a classical Monte Carlo", "program": "The DFT code and UppASD 6.0.2", "known_error": "Our tests had too few crystals with such spins to give its error."}, "notes": ["The couplings are from the energies of collinear orders, with the relaxed crystal held. 18 runs were made, in cells of up to 32 atoms. The k-meshes have 30 to 75 points. The order's distortion, which is averaged out of the structure, is left out of these runs too. It lowers the calculated order, so the model can understate that order's stability and its ordering temperature.", "The Curie–Weiss temperature is much rougher than an ordering temperature, and can have the wrong sign where couplings compete.", "With the same couplings, quantum spins S would have mean-field and Curie–Weiss temperatures (S + 1)/S times as large as these classical ones.", "With a U the couplings and magnons may still be too strong. Classical spins order too low, which can hide that in the temperature.", "The remaining notes are on the crystal's structure and ground state.", "The ground state's moments on neptunium are the spins alone, without the orbital moments that spin–orbit coupling brings. The real moments on neptunium, and their order, may be quite different, or they may vanish.", "With spin–orbit coupling a gap in r²SCAN+U is usually too narrow, so it needn't be nearer the real one than the gap without.", "r²SCAN+U can choose the wrong magnetic order, or give one to a crystal that really has none."], "caution": "Some of these results are doubtful; see the notes after them.", "structure": {"cell": {"a": 4.487, "c": 8.275}, "sites": [["Li", "2a", 0, 0, 0], ["Li", "4d", 0, 0.5, 0.25], ["Np", "2b", 0, 0, 0.5], ["O", "4c", 0, 0.5, 0], ["O", "4e", 0, 0, 0.2618]], "relaxed_in": "r²SCAN+U (U = 1 eV on Np)", "starting_structure": "a guess, made by putting other elements into another crystal's structure, and relaxing or resizing it with learned potentials"}, "values": {"neel_temperature_K": null}, "ground_state": {"method": "r²SCAN+U", "program": "dft", "energy_above_hull_meV_per_atom": 10, "magnetic_order": "antiferromagnetic"}, "notes_on_the_results": {"notes": ["Because of the f moments of Np, none of the figures below is given as a value.", "They are fitted to E = −Σ J e·e over pairs of unit vectors, so a positive J favours parallel spins. There are 6 couplings, out to 9.0 Å, which take in those of longer bonds. Of the couplings, 3 are too small to tell from none, and taken as none. The fit misses the energies by 0.03 meV per spin, where those energies span 7.0 meV per spin. The spins are Np 2.0 μB, by the orders' net moments. Spin–orbit coupling is left out, and the functional describes the f moments of Np badly, so what follows may be far from the truth.", "The chief couplings in meV, each with the first atom's number of such neighbours and how their spins lie: Np–Np −1.63 (4 at 4.49 Å, opposed), +0.12 (8 at 5.21 Å, half opposed), −0.03 (4 at 6.35 Å, parallel).", "All of one atom's couplings add up to: Np +6.39 meV. In such a sum each counts as positive where it favours this order. In the model, parallel spins lie 6.0 meV per spin above this order, with the structure held.", "In the model this order is stable against every small turn, so no spiral, canting or other order lies lower.", "In a classical Monte Carlo (UppASD) it orders at 10 K, against 25 K in mean field. In one direction its order has next to no stiffness, since its layers or chains are hardly coupled or since couplings cancel, and a lone layer or chain of such spins never quite orders. So the Monte Carlo's figure is only an estimate: the temperature at which the order spreads across the finite sample that was simulated, or across one of its layers. Whether and where the real crystal orders would depend on its anisotropy and on quantum fluctuations, which are left out. The Curie–Weiss temperature is −22 K for these classical spins.", "Magnons, by UppASD's linear spin-wave theory without anisotropy: their band is 6.9 meV wide, and long waves travel at 3.1 km/s in the fastest direction. The long waves' speed in the slowest direction couldn't be settled.", "The remaining notes are on the crystal's structure and ground state.", "Learned potentials relaxed some other structures of this formula and put them higher, and DFT didn't calculate them, so one may still be lower.", "An order of the f orbitals strains the crystal by up to 0.6% and shifts atoms by up to 0.04 Å, which is averaged out in the structure that is given."]}, "run_times": {"this_property": ["r²SCAN+U single point, 14 runs (spin-polarised): from 31 s (16 atoms, 60 k-points) to 2.7 min (32 atoms, 30 k-points) on 4 vCPUs (Intel Xeon), summing to 20 min.", "r²SCAN+U single point, 4 runs (32 atoms, spin-polarised): from 32 s (30 k-points) to 5.3 min (45 k-points) on 16 vCPUs (Intel Xeon), summing to 7.0 min.", "UppASD, classical Heisenberg Monte Carlo temperature scan with the model's ground state and spin waves (2 spins and 16 couplings per cell, supercells of some thousands of spins): 38 s on 16 vCPUs (AMD EPYC).", "Together these used 3.4 vCPU-hours."]}}